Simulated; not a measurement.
{"formula": "Na2Mn3PuS6", "space_group": "C2/m", "property": "refractive index and optical absorption", "method": {"name": "r²SCAN by independent particles, moved to HSE06's gap, without excitons, local fields, phonons or spin–orbit coupling", "program": "dft", "known_error": "We have no test on magnets, and in our tests on 54 other crystals with direct gaps over 1.2 eV, it missed the refractive index measured below the gap by 3% on average."}, "notes": ["Spin–orbit coupling, which is left out, splits a partly filled f shell, and may change the gap and this spectrum markedly.", "HSE06 can hold up moments and open a false gap in a compound that is really a metal, as many with one d electron or a mixed valence are.", "The onsets share the error of HSE06's gap. We have no test on such magnets, and in our tests on four magnetic dioxides of actinides HSE06 missed the measured gap by 0.3 eV on average.", "The remaining notes are on the crystal's structure and ground state.", "A partly filled 5f shell has several states in r²SCAN, and a calculation can end in one that is up to 0.1 eV per atom above the lowest, with another gap and another ranking of the magnetic orders.", "r²SCAN puts the filled 5f levels of plutonium too high and the empty ones too low, so the real gap may be much wider than r²SCAN's.", "The ground state's two gaps alone don't show whether spin–orbit coupling has inverted the bands.", "r²SCAN can choose the wrong magnetic order, or give one to a crystal that really has none."], "caution": "Some of these results are doubtful; see the notes after them.", "values": {"refractive_index_at_long_wavelengths": 3.02, "electronic_permittivity": 9.1, "refractive_index_at_589_nm": 2.55, "refractive_index_at_589_nm_by_polarisation": {"at 20° from b": 2.09, "at 57° from c": 2.58, "at 34° from c": 2.98}, "birefringence_at_long_wavelengths": 0.248, "birefringence_at_589_nm": 0.898, "abbe_number": null, "onset_of_direct_absorption_at_1_per_μm_eV": 1.18, "onset_above_band_gap_eV": 0.07, "onset_of_direct_absorption_at_10_per_μm_eV": 1.48, "direct_absorption_at_589_nm_per_μm": 36, "efficiency_of_an_ideal_solar_cell_0.5_μm_thick_by_direct_absorption_percent": 30.9}, "structure": {"cell": {"a": 6.55, "b": 11.4, "c": 6.61, "beta": 109.27}, "sites": [["Na", "4g", 0, 0.168, 0], ["Mn", "2c", 0, 0, 0.5], ["Mn", "4h", 0, 0.3357, 0.5], ["Pu", "2b", 0, 0.5, 0], ["S", "4i", 0.2646, 0, 0.2679], ["S", "8j", 0.2483, 0.1618, 0.7226]], "relaxed_in": "r²SCAN", "starting_structure": "a calculated one from the Alexandria database"}, "ground_state": {"method": "r²SCAN", "program": "dft", "energy_above_hull_meV_per_atom": 29, "magnetic_order": "antiferromagnetic"}, "notes_on_the_results": {"notes": ["Every transition is moved up by 0.86 eV, which makes the least direct gap 1.17 eV, as in HSE06. The band gap in HSE06 is 1.12 eV, and without phonons nothing is absorbed between the two.", "The transition across r²SCAN's least direct gap is weak: its Kane energy 2|p|²/m is 0.01 eV, as a mean over polarisations. No transition at that point up to 3.0 eV higher has a mean Kane energy of 1 eV.", "The polarisations' onsets lie close together: their spread, from where one reaches 1 per μm to where all do, is 0.03 eV.", "Up to 8 eV, the mean ε₂, smoothed by 0.1 eV, has peaks of 9.8 at 1.8 eV and 6.8 at 7.4 eV.", "Light of 589 nm lies above the direct gap, so the index there is the real part of a complex one, which we haven't tested and which can change fast with the wavelength. The mean index doesn't rise from 656 nm to 486, where it is 2.94 and 1.79, so it has no Abbe number.", "Sunlight (AM1.5G) offers 43.9 mA/cm² above the band gap of 1.12 eV, of which a film 500 nm thick on a mirror, with no reflection at its front, absorbs 40.8 by direct transitions. With only the radiative loss of a perfect absorber with that gap, a film's efficiency would be 30.9%. That is as uncertain as the absorption near the edge.", "The shift exceeds the gap that it corrects, so the strength of the absorption near the edge is uncertain. Where that absorption is strong, the index is uncertain too, even at long wavelengths. In a magnet one shift for all transitions is crude, and those within an ion's own shell, which colour many such crystals, are missing. Its magnetic order, with its orbitals, has less symmetry than the given structure, and so adds to any difference between polarisations. Domains, or warmth, would average that part out. With Pu, spin–orbit coupling could lower the edge by anything from almost nothing to about 1.2 eV, and no value from this spectrum is corrected for that. If p, d or f levels of Pu form a band edge, spin–orbit coupling mixes them, which can brighten a weak or forbidden transition, though not one that parity forbids. r²SCAN misplaces the f levels of Pu, so the transitions from or to them are unreliable.", "The remaining notes are on the crystal's structure and ground state.", "The ground state's moments on plutonium are the spins alone, without the orbital moments that spin–orbit coupling brings. The real moments on plutonium, and their order, may be quite different, or they may vanish."]}, "run_times": {"this_property": ["HSE06 single point with band energies, 2 runs (24 atoms, 18 k-points, bands at 9 k-points, spin-polarised): 53 to 71 min each on 16 vCPUs (Intel Xeon).", "PBEsol+U single point, 2 runs (24 atoms, 8 k-points, spin-polarised): 61 s to 6.9 min each on 4 vCPUs (Intel Xeon).", "PBEsol+U search for the lowest filling of the orbitals (24 atoms, 8 k-points, spin-polarised, light settings): 11 min on 4 vCPUs (Intel Xeon).", "r²SCAN single point with independent-particle optics, 2 runs (24 atoms, 96 k-points, spin-polarised): 6.0 min (1 k-point for the optics, 83 empty bands) and 33 min (145 empty bands, k·p interpolation between the k-points) on 16 vCPUs.", "Together these used 45 vCPU-hours."]}}